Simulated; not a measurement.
{"formula": "C12H20MnN6O8S2", "space_group": "C2/m", "property": "refractive index and optical absorption", "method": {"name": "r²SCAN+rVV10 by independent particles, moved to HSE06's gap, without excitons, local fields, phonons or spin–orbit coupling", "program": "dft", "known_error": "We have no test on magnets, and in our tests on 54 other crystals with direct gaps over 1.2 eV, it missed the refractive index measured below the gap by 3% on average."}, "notes": ["The onsets share the error of HSE06's gap. In our tests on eight chalcogenides of divalent manganese, HSE06 missed the measured gap by 0.3 eV on average, and was about 1 eV too narrow in the one oxide.", "The remaining notes are on the crystal's structure and ground state.", "Without a U, the gap in r²SCAN+rVV10 of a compound with moments on an open d shell can be several times too narrow.", "r²SCAN+rVV10 can choose the wrong magnetic order, or give one to a crystal that really has none."], "caution": "Some of these results are doubtful; see the notes after them.", "values": {"refractive_index_at_long_wavelengths": 1.75, "electronic_permittivity": 3.06, "refractive_index_at_589_nm": 1.81, "refractive_index_at_589_nm_by_polarisation": {"along b": 1.51, "nearly perpendicular to the ab plane": 1.7, "at 7° from a": 2.15}, "birefringence_at_long_wavelengths": 0.556, "birefringence_at_589_nm": 0.643, "abbe_number": null, "onset_of_direct_absorption_at_1_per_μm_eV": 2.88, "onset_above_band_gap_eV": 0.29, "onset_of_direct_absorption_at_10_per_μm_eV": 4.28, "direct_absorption_at_589_nm_per_μm": 0, "efficiency_of_an_ideal_solar_cell_0.5_μm_thick_by_direct_absorption_percent": 4.2}, "structure": {"cell": {"a": 16.832, "b": 6.565, "c": 10.025, "beta": 113.36}, "sites": [["Mn", "2a", 0, 0, 0], ["C", "4i", 0.1021, 0, 0.4626], ["C", "4i", 0.1841, 0, 0.5924], ["C", "4i", 0.2105, 0, 0.188], ["C", "4i", 0.2519, 0, 0.8477], ["C", "4i", 0.2648, 0, 0.5882], ["C", "4i", 0.3317, 0, 0.842], ["O", "4i", 0.1037, 0, 0.7309], ["O", "4i", 0.4129, 0, 0.702], ["O", "8j", 0.0333, 0.2398, 0.8776], ["N", "4i", 0.1343, 0, 0.1448], ["N", "4i", 0.1788, 0, 0.7249], ["N", "4i", 0.3379, 0, 0.7115], ["H", "4i", 0.1142, 0, 0.3637], ["H", "4i", 0.244, 0, 0.9495], ["H", "4i", 0.275, 0, 0.4879], ["H", "4i", 0.3909, 0, 0.9388], ["H", "8j", 0.0129, 0.3249, 0.1911], ["H", "8j", 0.0664, 0.185, 0.8247], ["H", "8j", 0.0637, 0.1335, 0.4642], ["S", "4i", 0.3152, 0, 0.2479]], "relaxed_in": "r²SCAN+rVV10", "starting_structure": "a measured one from the Crystallography Open Database"}, "ground_state": {"method": "r²SCAN+rVV10", "program": "dft", "energy_above_hull_meV_per_atom": 324, "magnetic_order": "ferromagnetic", "kind_of_order_is_decided_in_this_method": false}, "notes_on_the_results": {"notes": ["Every transition is moved up by 1.52 eV, which makes the least direct gap 2.66 eV, as in HSE06. The band gap in HSE06 is 2.59 eV, and without phonons nothing is absorbed between the two.", "The transition across r²SCAN+rVV10's least direct gap, at Γ, is forbidden or nearly so: its Kane energy 2|p|²/m is under 0.01 eV. The first transition at that point whose mean Kane energy is 1 eV or more lies 1.90 eV higher.", "Some polarisation reaches 1 per μm at 2.79 eV, and each has done so by 3.99 eV. But they don't all reach it at once until 4.20 eV.", "Up to 10 eV, the mean ε₂, smoothed by 0.1 eV, has 5 peaks, of which the lowest in energy and the most prominent are 0.20 at 3.0 eV, 6.0 at 4.6 eV, 2.9 at 6.3 eV and 4.1 at 6.9 eV.", "The mean index rises by 0.0532 from 656 to 486 nm, for an Abbe number of 15.2, which doesn't count, since the crystal absorbs at or near those wavelengths.", "Sunlight (AM1.5G) offers 5.2 mA/cm² above the band gap of 2.59 eV, of which a film 500 nm thick on a mirror, with no reflection at its front, absorbs 2.0 by direct transitions. With only the radiative loss of a perfect absorber with that gap, a film's efficiency would be 4.2%. That is as uncertain as the absorption near the edge.", "The shift exceeds the gap that it corrects, so the strength of the absorption near the edge is uncertain. Where that absorption is strong, the index is uncertain too, even at long wavelengths. In a magnet one shift for all transitions is crude, and those within an ion's own shell, which colour many such crystals, are missing.", "The remaining notes are on the crystal's structure and ground state.", "Its volume ends 7% smaller than in the measured structure from which it began. The calculation leaves out thermal and zero-point expansion.", "The magnetic order is undecided, since the lowest states are too close to rank with confidence."]}, "run_times": {"this_property": ["HSE06 single point with band energies (49 atoms, 16 k-points, bands at 4 k-points, spin-polarised): 58 s on 16 vCPUs (AMD EPYC).", "r²SCAN+rVV10 single point with independent-particle optics (49 atoms, 72 k-points, 36-point k-mesh for the optics, 216 bands, k·p interpolation between the k-points, spin-polarised): 80 s on 16 vCPUs (AMD EPYC).", "r²SCAN+rVV10 single point with independent-particle optics (49 atoms, 72 k-points, 1 k-point for the optics, 64 empty bands, spin-polarised): 76 s on 16 vCPUs (AMD EPYC).", "Together these used 57 vCPU-minutes."]}}